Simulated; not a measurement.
{"formula": "TmTe", "space_group": "Fm-3m", "property": "a calculation that gave no result", "of": "the elastic constants, and the bulk, shear and Young's moduli, in HSE06", "method": {"name": "small strains in HSE06, starting from the crystal as relaxed in HSE06", "program": "dft", "in_general": "The crystal is relaxed in HSE06, with D3 dispersion if its ground state is in HSE06+D3 or has layers, chains or molecules, and strained slightly along each independent direction, in its magnetic order. Each cell's atoms are relaxed on a coarse k-mesh, and r²SCAN's change of stress on a fine one corrects for that, except in magnetic, correlated or nearly gapless insulators. The moduli are Hill's means at 0 K. The DFT code relaxes the crystal and each strained cell's atoms, and gives the stresses. Our own scripts combine them and fit the constants.", "caveats": ["Its ground states have the 4f electrons of Tm in the valence, without multiplets, so a moment is a spin moment alone. The real Tm²⁺ ion also has a larger orbital moment."]}, "notes": ["Its times may leave out other runs that it had begun."], "structure": {"cell": {"a": 6.413}, "sites": [["Tm", "4a", 0, 0, 0], ["Te", "4b", 0.5, 0.5, 0.5]], "relaxed_in": "HSE06", "starting_structure": "a measured one from the Crystallography Open Database"}, "notes_on_the_results": {"notes": ["The electrons did not reach self-consistency."]}, "run_times": {"this_calculation": ["HSE06 relaxation in a fixed cell for the elastic constants, with its SCF unconverged, 2 runs (8 atoms, 64 k-points, spin-polarised): 2.4 to 3.5 min each on 16 vCPUs (Intel Xeon)."]}}